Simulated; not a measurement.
{"formula": "NaAcOBr2", "space_group": "P4/nmm", "property": "relaxed structure and formation energy", "method": {"name": "r²SCAN+rVV10", "program": "dft", "known_error": "On compounds with a large volume per atom in our tests, it missed measured formation enthalpies by 0.06 eV per atom and volumes by 1.7% on average."}, "notes": ["A learned potential took the relaxation's first steps, and DFT finished it. No distortion of lower symmetry was looked for, except any that an order of spins or orbitals brings, so the crystal may be unstable against one.", "The values with spin–orbit coupling rest on a further run, with no atom moved. All the others leave it out.", "The hull is built from a list of measured and predicted phases of these elements, in the same method. Most of those were relaxed by a learned potential and then loosely by DFT, which in a few left the potential's cell as it was.", "A label such as Br1 counts that element's sites, in the structure's order.", "The formation energy is relative to bcc Na, fcc Ac, O₂ molecules and solid Br₂.", "Our list of phases has no other structure of this formula, so none was compared.", "Actinium has no stable isotope, so this crystal is radioactive.", "The gap in r²SCAN+rVV10 is typically 20 to 30% too narrow, by our tests.", "With spin–orbit coupling a gap in r²SCAN+rVV10 is usually too narrow, so it needn't be nearer the real one than the gap without."], "values": {"formation_energy_eV_per_atom": -2.705, "energy_above_hull_meV_per_atom": 26, "cohesive_energy_eV_per_atom": 4.86, "band_gap_eV": 4.8, "gap_is_direct": true, "least_direct_gap_eV": 4.8, "density_g_per_cm3": 5.68, "volume_Å3_per_atom": 24.91, "magnetic_order": "none", "formation_energy_with_spin_orbit_eV_per_atom": -2.699, "band_gap_with_spin_orbit_eV": 4.64, "least_direct_gap_with_spin_orbit_eV": 4.64, "dimensions_of_bonding": 3, "is_polar": false, "nearest_neighbours_Å": {"Ac–O": 2.47, "Na–Br": 2.87}, "neighbours": {"Na": "6 Br (1 at 2.87, 1 at 2.89 and 4 at 3.00 Å) [NaBr₆ octahedron, angles 85 to 95°]", "Ac": "4 O at 2.47 Å and 4 Br at 3.35 Å [2 more Br at 4.06 to 4.12 Å]", "O": "4 Ac at 2.47 Å", "Br1": "1 Na at 2.87 Å and 4 Ac at 3.35 Å", "Br2": "5 Na (1 at 2.89 and 4 at 3.00 Å)"}, "shortest_distances_of_other_pairs_Å": {"Ac–Ac": 3.93, "Na–Na": 3.98}, "lowest_mixture_of_other_formulas": [{"formula": "AcOBr", "space_group": "P4/nmm", "share_of_atoms": 0.6, "formation_energy_eV_per_atom": -3.35, "structure_is_from": "the Materials Project"}, {"formula": "NaBr", "space_group": "Fm-3m", "share_of_atoms": 0.4, "formation_energy_eV_per_atom": -1.8, "structure_is_from": "the Materials Project"}], "energy_above_that_mixture_meV_per_atom": 26}, "structure": {"origin_choice": 2, "cell": {"a": 4.228, "c": 13.939}, "sites": [["Na", "2c", 0.25, 0.25, 0.4056], ["Ac", "2c", 0.25, 0.25, 0.9084], ["O", "2a", 0.75, 0.25, 0], ["Br", "2c", 0.25, 0.25, 0.1996], ["Br", "2c", 0.25, 0.25, 0.6131]], "relaxed_in": "r²SCAN+rVV10", "before_relaxation": {"source": "a calculated one from the Alexandria database", "space_group": "P4/nmm", "origin_choice": 2, "cell": {"a": 4.253, "c": 14.597}, "sites": [["Na", "2c", 0.25, 0.25, 0.4052], ["Ac", "2c", 0.25, 0.25, 0.9124], ["O", "2a", 0.75, 0.25, 0], ["Br", "2c", 0.25, 0.25, 0.1957], ["Br", "2c", 0.25, 0.25, 0.6085]]}}, "notes_on_the_results": {"notes": ["Through its 6 Br, Na shares edges with 8 Na, and corners with 4 Na (Na–Br–Na 170°) and 4 Ac. Through its 4 O and 4 Br, Ac shares faces with 4 Ac, edges with 4 Ac, and corners with 4 Na and 4 Ac.", "No moments survive from a start with parallel spins.", "The band gap is direct, at Γ."]}, "run_times": {"relaxation_and_ground_state": ["The learned potential PET-MAD, first guess at the structure, which DFT may not use (10 atoms): 12 s on 4 vCPUs (Intel Xeon).", "r²SCAN+rVV10 single point, 3 runs (10 atoms): from 27 s (32 k-points) to 61 s (32 k-points, spin-polarised) on 4 vCPUs (Intel Xeon), summing to 2.0 min.", "r²SCAN+rVV10 relaxation (10 atoms, 32 k-points, 6 steps): 1.7 min on 4 vCPUs (Intel Xeon).", "r²SCAN+rVV10 single point with band energies, 2 runs (10 atoms, 36 k-points): 23 s (bands at 3 k-points) and 53 s (bands at 42 k-points) on 4 vCPUs (Intel Xeon).", "r²SCAN+rVV10+SOC single point with band energies, 2 runs (10 atoms, 32 k-points): 41 s (bands at 8 k-points) and 1.9 min (with a search for the band edges over many further k-points) on 16 vCPUs (Intel Xeon).", "Together these used 62 vCPU-minutes."]}}